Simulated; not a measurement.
{"material": "amorphous Ge₅₁Ta₄₉ oxide", "family": "optical oxide films and glasses", "design": {"base": "Ge", "second": "Ta", "second_percent": 49, "third": null, "third_percent": 0, "fourth": null, "fourth_percent": 0}, "nominal_atomic_percent": {"Ge": 15.72, "O": 69.18, "Ta": 15.1}, "method": "One cell of this glass, which learned potentials quenched from the melt and DFT then relaxed. One cell's values scatter about the glass's. Springs kept the hot anions from pairing. So fast a quench leaves more disorder than a real glass has, and the composition may really crystallise or unmix. VASP then calculated the cells in r²SCAN+rVV10 at one k-point, without spin. A cell counts as relaxed if no force is over 0.15 eV/Å. A learned potential proposes how the ions follow a strain or a field, and directions in which it slides are pinned. That can leave one cell's modulus a fifth too high. The moduli are Voigt's averages, an upper bound. Neighbours are counted within 1.32 times the cation's usual distance to its three nearest anions, and their means are over the cations. The mean bond length averages each kind of bond's median. The formation energy is from the elements' crystals and molecules, whose runs had their own cutoff and k-meshes, with no correction. The electrons' responses are plain r²SCAN's. The spectrum is of independent electrons on a finer mesh, with the empty bands raised by HSE06's shift. Tauc's line is fitted where α is 30,000 to 200,000 per cm, and no gap is given where it ends well below the cells' lowest transitions. The index is at 633 nm, from ε∞ in a finite field, with that spectrum's dispersion.", "check_against_measurements": {"summary": "Against measurements on dense films and bulk glasses of oxides and oxynitrides, this method's mean error, and its root-mean-square error in a change, were: density 1% low and 5% (45 cases); Young's modulus 18% low and 21% (29 cases); index 1% high and 3% (34 cases); dielectric constant κ 3% low and 37% (76 cases); Tauc gap 13% low and 23% (31 cases, and 1 with no value). Over amorphous materials of all sorts, they were 1% high and 2% for 50 bond lengths, and 1% high and 13% for 53 coordination numbers. No formation energy or thermal conductivity was compared.", "properties": {"density": {"bar": "met", "least_change_taken_as_resolved": "12%"}, "Young's modulus": {"bar": "missed, with an error in a change of 21% (23% among films), against a bar of 11% and 64% for predicting no change", "least_change_taken_as_resolved": "26%"}, "refractive index": {"bar": "missed, with an error in a change of 4.1% among films, against a bar of 3.5% and 19% for predicting no change", "least_change_taken_as_resolved": "7%"}, "dielectric constant κ": {"bar": "missed, with an error in a change of 37% (45% among films), against a bar of 15% and 90% for predicting no change", "least_change_taken_as_resolved": "57%"}, "Tauc gap": {"bar": "missed, with an error in a change of 23%, against a bar of 9% and 39% for predicting no change", "least_change_taken_as_resolved": "26%"}, "mean bond length": {"bar": "missed, with an error in a change of 2.7% among films, against a bar of 2% and 22% for predicting no change", "least_change_taken_as_resolved": "4%"}, "mean coordination number": {"bar": "missed, with an error in a change of 13% (15% among films), against a bar of 10% and 69% for predicting no change", "least_change_taken_as_resolved": "17%"}}}, "atoms_in_the_cell": {"Ge": 16, "O": 72, "Ta": 16}, "density_g_per_cm3": 5.663, "youngs_modulus_gpa": 70.382, "mean_coordination": 4.812, "mean_bond_length_angstrom": 1.858, "formation_energy_ev_per_atom": -2.375, "static_dielectric_constant": 10.664, "refractive_index": 1.873, "tauc_gap_ev": 4.898, "bulk_modulus_gpa": 50.392, "shear_modulus_gpa": 27.77, "electronic_dielectric_constant": 3.396, "hse06_gap_between_levels_at_gamma_ev": 4.613, "failures": [], "structure_from_the_learned_potential": {"cubic_cell_side_angstrom": 11.589, "positions_angstrom": {"Ge": [[6.778, 6.984, 8.532], [1.867, 7.526, 11.541], [5.836, 9.534, 7.131], [5.855, 2.431, 10.594], [8.433, 1.523, 4.617], [0.212, 9.192, 4.825], [6.584, 4.769, 2.187], [1.465, 0.133, 5.764], [9.37, 10.443, 8.458], [5.643, 2.164, 2.985], [8.623, 0.992, 9.752], [7.153, 9.178, 1.87], [3.238, 9.245, 5.645], [11.385, 6.851, 2.426], [10.745, 9.788, 1.871], [7.303, 6.78, 11.554]], "O": [[7.364, 4.563, 3.757], [10.362, 8.089, 1.676], [6.634, 9.423, 5.562], [8.029, 10.885, 9.499], [11.269, 3.38, 7.726], [0.292, 9.852, 3.194], [7.42, 6.593, 7.002], [5.205, 6.138, 8.726], [3.958, 8.674, 4.182], [6.466, 6.834, 4.652], [1.052, 2.792, 10.143], [2.426, 2.875, 1.225], [5.982, 4.171, 10.721], [8.559, 3.996, 6.634], [0.143, 7.246, 4.104], [6.069, 3.18, 1.594], [1.488, 0.635, 4.1], [7.849, 8.341, 0.483], [2.284, 3.165, 4.604], [10.186, 8.587, 5.404], [2.086, 0.26, 1.718], [3.027, 10.962, 5.972], [3.903, 5.826, 4.76], [4.474, 2.263, 6.408], [6.52, 8.719, 8.51], [4.09, 1.365, 2.951], [7.023, 10.83, 1.298], [2.664, 4.276, 6.977], [1.25, 6.803, 1.435], [9.442, 2.798, 3.896], [9.219, 6.083, 5.016], [5.715, 8.35, 2.325], [0.74, 7.871, 10.277], [3.008, 6.425, 10.866], [7.77, 5.521, 1.11], [9.605, 11.083, 2.043], [4.273, 8.756, 6.968], [7.805, 1.761, 8.197], [7.181, 1.296, 3.133], [9.506, 2.8, 9.594], [5.395, 2.129, 8.935], [10.592, 5.305, 2.566], [2.645, 9.097, 0.322], [3.444, 3.886, 10.238], [5.561, 6.71, 11.417], [0.35, 2.577, 2.658], [0.109, 4.86, 5.585], [8.985, 2.393, 1.479], [2.222, 0.459, 10.581], [5.837, 4.571, 6.287], [5.665, 11.256, 7.393], [10.808, 3.803, 0.382], [1.675, 8.546, 5.518], [9.518, 0.494, 11.256], [4.509, 1.69, 11.412], [7.048, 1.775, 5.679], [9.733, 1.542, 5.997], [0.624, 7.23, 7.326], [10.057, 0.525, 8.563], [5.035, 3.43, 4.029], [10.285, 9.005, 8.855], [8.739, 11.353, 4.488], [0.105, 10.656, 5.885], [0.022, 10.292, 0.411], [8.684, 10.139, 6.916], [11.142, 5.547, 9.715], [7.306, 1.519, 11.011], [8.194, 9.003, 3.294], [5.137, 5.736, 2.338], [7.853, 6.593, 9.881], [1.334, 1.586, 6.685], [9.916, 6.455, 7.545]], "Ta": [[5.941, 1.5, 7.232], [8.464, 9.656, 5.097], [11.063, 3.745, 10.176], [1.806, 10.803, 0.302], [4.58, 5.484, 10.355], [10.797, 6.506, 5.876], [7.497, 5.319, 5.553], [9.473, 2.6, 7.447], [8.39, 0.632, 1.128], [2.742, 2.372, 11.084], [4.184, 4.109, 5.537], [11.168, 7.316, 8.813], [2.231, 1.927, 3.019], [4.986, 7.132, 3.665], [10.351, 3.429, 2.331], [1.171, 3.456, 6.362]]}}, "structure_relaxed_by_dft": {"cubic_cell_side_angstrom": 11.516, "positions_angstrom": {"Ge": [[6.71, 6.871, 8.469], [1.907, 7.514, 11.501], [5.807, 9.441, 7.091], [5.76, 2.36, 10.623], [8.398, 1.49, 4.632], [0.235, 9.142, 4.717], [6.52, 4.658, 2.157], [1.449, 0.185, 5.516], [9.316, 10.386, 8.402], [5.585, 2.067, 3.017], [8.558, 0.988, 9.741], [7.133, 9.074, 1.845], [3.213, 9.207, 5.558], [11.335, 6.859, 2.393], [10.758, 9.783, 1.769], [7.256, 6.679, 11.462]], "O": [[7.338, 4.449, 3.712], [10.349, 8.083, 1.574], [6.552, 9.316, 5.491], [7.984, 10.804, 9.471], [11.228, 3.359, 7.817], [0.434, 9.741, 3.054], [7.357, 6.544, 6.923], [5.154, 5.983, 8.637], [3.848, 8.57, 4.079], [6.421, 6.718, 4.57], [0.958, 2.701, 10.356], [2.628, 3.187, 1.345], [5.929, 4.101, 10.721], [8.545, 3.956, 6.601], [0.182, 7.238, 4.08], [6.019, 3.052, 1.593], [1.442, 0.704, 3.849], [7.825, 8.241, 0.449], [2.271, 3.23, 4.62], [10.147, 8.545, 5.372], [2.064, 0.745, 1.317], [3.027, 10.957, 5.721], [3.866, 5.781, 4.767], [4.392, 2.222, 6.392], [6.432, 8.607, 8.493], [4.037, 1.264, 2.971], [6.993, 10.737, 1.314], [2.654, 4.257, 7.006], [1.31, 6.761, 1.465], [9.418, 2.771, 3.93], [9.169, 6.052, 4.976], [5.687, 8.245, 2.28], [0.766, 7.882, 10.252], [2.957, 6.342, 10.79], [7.715, 5.426, 1.101], [9.594, 11.033, 2.059], [4.215, 8.721, 6.904], [7.73, 1.76, 8.175], [7.15, 1.236, 3.154], [9.4, 2.795, 9.596], [5.333, 2.068, 8.947], [10.476, 5.364, 2.597], [2.683, 9.082, 0.348], [3.398, 3.731, 10.253], [5.512, 6.631, 11.295], [0.373, 2.728, 2.568], [0.063, 4.803, 5.56], [8.894, 2.405, 1.522], [2.261, 0.373, 10.285], [5.828, 4.48, 6.267], [5.634, 11.16, 7.374], [10.573, 3.931, 0.406], [1.619, 8.559, 5.61], [9.487, 0.521, 11.224], [4.45, 1.545, 11.438], [6.986, 1.743, 5.668], [9.696, 1.504, 5.999], [0.696, 7.055, 7.309], [9.981, 0.554, 8.507], [4.961, 3.384, 4.004], [10.348, 9.034, 8.781], [8.71, 11.248, 4.488], [0.058, 10.676, 5.652], [0.081, 10.331, 0.31], [8.542, 9.995, 6.917], [11.083, 5.547, 9.666], [7.24, 1.472, 10.998], [8.182, 8.89, 3.261], [5.056, 5.62, 2.293], [7.822, 6.468, 9.79], [1.265, 1.583, 6.525], [9.822, 6.569, 7.502]], "Ta": [[5.874, 1.478, 7.23], [8.404, 9.548, 5.063], [10.955, 3.744, 10.16], [1.873, 10.812, 0.187], [4.51, 5.37, 10.286], [10.739, 6.502, 5.848], [7.469, 5.245, 5.497], [9.422, 2.548, 7.458], [8.331, 0.638, 1.168], [2.678, 2.275, 11.21], [4.139, 4.069, 5.555], [11.153, 7.291, 8.775], [2.273, 2.134, 2.983], [4.921, 7.033, 3.604], [10.243, 3.491, 2.354], [1.13, 3.464, 6.402]]}}, "run_times": ["melt and quench on the learned potential PET-MAD-S 1.6 (with VASP's single points, to correct its pressure), 6 runs (97 to 104 atoms): 8,005 to 14,475 s each on 4 vCPUs (AMD EPYC, Intel Xeon).", "r²SCAN+rVV10 relaxation in VASP, 6 runs (97 to 104 atoms): 1,177 to 3,956 s each on 16 vCPUs (AMD EPYC, Intel Xeon).", "r²SCAN response to a field in VASP, 4 runs (97 to 104 atoms): 1,537 to 3,953 s each on 16 vCPUs (AMD EPYC, Intel Xeon).", "r²SCAN response to a field in VASP (again, by damped steps, as the Born charges had missed their sum rule) (104 atoms): 3,497 s on 16 vCPUs (AMD EPYC).", "r²SCAN+rVV10 force constants in VASP, 4 runs (97 to 104 atoms): 875 to 1,981 s each on 16 vCPUs (AMD EPYC).", "r²SCAN+rVV10 elastic constants in VASP, 5 runs (97 to 104 atoms): 1,348 to 2,736 s each on 16 vCPUs (AMD EPYC, Intel Xeon).", "HSE06 levels in VASP, 4 runs (97 to 104 atoms): 273 to 478 s each on 16 vCPUs (AMD EPYC, Intel Xeon).", "r²SCAN optical spectrum in VASP, 4 runs (97 to 104 atoms): 493 to 1,170 s each on 16 vCPUs (AMD EPYC).", "r²SCAN+rVV10 elastic constants in VASP, with no result: 1,988 s on 16 vCPUs (AMD EPYC)."]}